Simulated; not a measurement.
{"formula": "Ag2FeSnSe4", "space_group": "Pmn2_1", "property": "spontaneous polarisation and its reversal", "method": {"name": "r²SCAN+rVV10, with a search for a non-polar structure from which the Berry phase could be followed, at 0 K", "program": "The DFT code, with our own scripts for that search", "known_error": "The error of these figures isn't known, since our tests against measurement counted no such run."}, "notes": ["The search went on to far references, which take a large shear, or a shift of over 1.2 Å for some atom or 0.56 Å as a root mean square.", "Of four far references that were found, DFT was given only the one that a learned potential, PET-OMat, chose after relaxing each itself. No value here is the potential's.", "The values leave out spin–orbit coupling.", "The remaining notes are on the crystal's structure and ground state.", "r²SCAN+rVV10 can choose the wrong magnetic order, or give one to a crystal that really has none."], "caution": "The crystal's structure or ground state is in some doubt; see the notes after the results.", "values": {"spontaneous_polarisation_μC_per_cm2": null, "switching_barrier_upper_bound_meV_per_atom": null, "polar_well_depth_upper_bound_meV_per_atom": null, "ideal_switching_field_upper_bound_MV_per_cm": null}, "structure": {"cell": {"a": 8.157, "b": 7.322, "c": 6.925}, "sites": [["Ag", "4b", 0.2475, 0.1789, 0], ["Fe", "2a", 0, 0.3353, 0.4763], ["Sn", "2a", 0, 0.6601, 0.9833], ["Se", "2a", 0, 0.3426, 0.8276], ["Se", "2a", 0, 0.6421, 0.3548], ["Se", "4b", 0.2411, 0.1638, 0.3758]], "relaxed_in": "r²SCAN+rVV10", "starting_structure": "a calculated one from the Materials Cloud three-dimensional crystals database, as copied in the data set Massive Atomic Diversity"}, "ground_state": {"method": "r²SCAN+rVV10", "program": "dft", "energy_above_hull_meV_per_atom": 46, "magnetic_order": "antiferromagnetic"}, "notes_on_the_results": {"notes": ["No polarisation or barrier is given. The reference is a non-polar structure halfway to the reversed crystal, but it came out with no gap, or one under 0.15 eV, which in a magnet may be a failing of the calculation. Each atom is taken straight to a nearby place of its kind in the reversed copy, so routes on which a group turns far, and most on which layers slide, aren't tried.", "Relaxed with its symmetry held, the reference has space group Pmmn, and came out 72.4 meV per atom above the crystal.", "With its own axes and origin (choice 2), it has a = 5.545 Å, b = 10.891 Å and c = 5.559 Å, with Ag at 4e (0.25, 0, 0.2478), Fe at 2a (0.25, 0.25, 0.7605), Sn at 2b (0.25, 0.75, 0.7452), Se at 2a (0.25, 0.25, 0.2478), Se at 2b (0.25, 0.75, 0.2471) and Se at 4e (0.25, 0.0153, 0.7477).", "The calculations for this reference didn't settle, so no depth is given for the polar well.", "A far one, in space group Pmna, lies 105 meV per atom above the crystal. It gives no polarisation, since it came out with no gap, or one under 0.15 eV, which in a magnet may be a failing of the calculation.", "The remaining notes are on the crystal's structure and ground state.", "Calculated moments can open a gap as narrow as this crystal's in one that is really a metal, as r²SCAN's do in TaSe₂, though a real gap may also be wider."]}, "run_times": {"this_property": ["r²SCAN+rVV10 relaxation, 5 runs (32 atoms, spin-polarised): from 68 s (72 k-points, 5 steps) to 2.4 min (24 k-points, 19 steps) on 16 vCPUs (AMD EPYC), summing to 8.6 min.", "r²SCAN+rVV10 single point, 2 runs (32 atoms, spin-polarised): 61 s (160 k-points) and 75 s (126 k-points) on 16 vCPUs (AMD EPYC).", "The learned potential PET-OMat, screening of polarisation-switching paths (32 atoms, 4 paths): 3.0 min on 4 vCPUs (AMD EPYC).", "Together these used 3.1 vCPU-hours."]}}